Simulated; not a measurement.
{"formula": "Rb2KNpO4", "space_group": "C2/m", "property": "refractive index and optical absorption", "method": {"name": "r²SCAN by independent particles, moved to HSE06's gap, without excitons, local fields, phonons or spin–orbit coupling", "program": "dft", "known_error": "We have no test on magnets, and in our tests on 54 other crystals with direct gaps over 1.2 eV, it missed the refractive index measured below the gap by 3% on average."}, "notes": ["Spin–orbit coupling, which is left out, splits a partly filled f shell, and may change the gap and this spectrum markedly.", "The onsets share the error of HSE06's gap. We have no test on such magnets, and in our tests on four magnetic dioxides of actinides HSE06 missed the measured gap by 0.3 eV on average.", "Coordinates of k are in the reciprocal axes of the conventional cell.", "The remaining notes are on the crystal's structure and ground state.", "A partly filled 5f shell has several states in r²SCAN, and a calculation can end in one that is up to 0.1 eV per atom above the lowest, with another gap and another ranking of the magnetic orders.", "The ground state's moments on neptunium are the spins alone, without the orbital moments that spin–orbit coupling brings. The real moments on neptunium, and their order, may be quite different, or they may vanish.", "r²SCAN puts the filled 5f levels of neptunium too high and the empty ones too low, so the real gap may be much wider than r²SCAN's, as it was by 1.5 to 2 eV in our tests of three dioxides.", "With spin–orbit coupling a gap in r²SCAN is usually too narrow, so it needn't be nearer the real one than the gap without.", "r²SCAN can choose the wrong magnetic order, or give one to a crystal that really has none."], "caution": "Some of these results are doubtful; see the notes after them.", "structure": {"cell": {"a": 12.905, "b": 3.582, "c": 6.555, "beta": 103.42}, "sites": [["Rb", "4i", 0.2625, 0, 0.7577], ["K", "2a", 0, 0, 0], ["Np", "2d", 0, 0.5, 0.5], ["O", "4i", 0.0923, 0, 0.4118], ["O", "4i", 0.4039, 0, 0.2138]], "relaxed_in": "r²SCAN", "starting_structure": "a calculated one from the Alexandria database"}, "values": {"refractive_index_at_long_wavelengths": 1.81, "electronic_permittivity": 3.29, "refractive_index_at_589_nm": 1.86, "refractive_index_at_589_nm_by_polarisation": {"at 28° from a": 1.73, "at 41° from c": 1.88, "along b": 1.96}, "birefringence_at_long_wavelengths": 0.174, "birefringence_at_589_nm": 0.232, "abbe_number": 22, "onset_of_direct_absorption_at_1_per_μm_eV": 3.48, "onset_above_band_gap_eV": 0.11, "onset_of_direct_absorption_at_10_per_μm_eV": 3.5, "direct_absorption_at_589_nm_per_μm": 0, "efficiency_of_an_ideal_solar_cell_0.5_μm_thick_by_direct_absorption_percent": 1.3}, "ground_state": {"method": "r²SCAN", "program": "dft", "energy_above_hull_meV_per_atom": 0, "magnetic_order": "ferromagnetic", "kind_of_order_is_decided_in_this_method": false}, "notes_on_the_results": {"notes": ["Every transition is moved up by 2.17 eV, which makes the least direct gap 3.43 eV, as in HSE06. The band gap in HSE06 is 3.37 eV, and without phonons nothing is absorbed between the two.", "The transition across r²SCAN's least direct gap, at the zone-boundary point k = (1, 0, −0.5), is forbidden or nearly so: its Kane energy 2|p|²/m is under 0.01 eV. No transition at that point up to 3.0 eV higher has a mean Kane energy of 1 eV. But absorption is strong just above that gap, so the transition across the least direct gap doesn't describe the edge.", "Some polarisation reaches 1 per μm at 3.47 eV, and each has done so by 4.64 eV. But they don't all reach it at once until 5.48 eV.", "Up to 10 eV, the mean ε₂, smoothed by 0.1 eV, has peaks of 1.8 at 3.6 eV, 3.7 at 8.3 eV and 4.7 at 9.0 eV.", "The shift exceeds the gap that it corrects, so the strength of the absorption near the edge is uncertain. Where that absorption is strong, the index is uncertain too, even at long wavelengths. In a magnet one shift for all transitions is crude, and those within an ion's own shell, which colour many such crystals, are missing. With Np, spin–orbit coupling could lower the edge by anything from almost nothing to about 1.2 eV, and no value from this spectrum is corrected for that. If p, d or f levels of Np form a band edge, spin–orbit coupling mixes them, which can brighten a weak or forbidden transition, though not one that parity forbids, and can shrink the spread between polarisations. r²SCAN misplaces the f levels of Np, so the transitions from or to them are unreliable.", "The remaining notes are on the crystal's structure and ground state.", "The magnetic order is undecided, since the lowest states are too close to rank with confidence."]}, "run_times": {"this_property": ["HSE06 single point with band energies, 2 runs (8 atoms, 64 k-points, bands at 4 k-points, spin-polarised): 2.7 to 16 min each on 16 vCPUs (Intel Xeon).", "PBEsol+U single point, 2 runs (8 atoms, 16 k-points, spin-polarised): 9 s each on 4 vCPUs (Intel Xeon).", "PBEsol+U search for the lowest filling of the orbitals (8 atoms, 16 k-points, spin-polarised, light settings): 57 s on 4 vCPUs (Intel Xeon).", "r²SCAN single point with independent-particle optics, 2 runs (8 atoms, 288 k-points, spin-polarised): 33 s (1 k-point for the optics, 24 empty bands) and 2.9 min (42 empty bands, k·p interpolation between the k-points) on 16 vCPUs (Intel Xeon).", "Together these used 6.0 vCPU-hours."]}}